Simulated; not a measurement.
{"formula": "InPuBr4", "space_group": "C2/c", "property": "effective masses", "method": {"name": "r²SCAN+rVV10 without spin–orbit coupling or phonons, as the bare bands' conductivity masses, averaged over each edge's carriers at 300 K", "program": "The DFT code and BoltzTraP2 26.3.1"}, "notes": ["A carrier's mass is the harmonic mean over directions.", "The distance to the next band is the least at one k-point, among the states within 0.1 eV of the edge.", "A density-of-states mass is that of one band with both spins which would hold as many carriers.", "The moments are held in their order, which a real crystal may have lost at 300 K. Another order, even of nearly the same energy, can halve or double a heavy mass.", "Values are capped at 50 mₑ. A heavier mass is only rough, and the interpolation's noise can make it far too light.", "In reality an actinide's 5f bands are much changed by spin–orbit coupling and by correlation, which are left out, so the figures for any edge that is made of them are only a rough guide.", "Coordinates of k are in the reciprocal axes of the conventional cell.", "The remaining notes are on the crystal's structure and ground state.", "A partly filled 5f shell has several states in r²SCAN, and a calculation can end in one that is up to 0.1 eV per atom above the lowest, with another gap and another ranking of the magnetic orders.", "r²SCAN puts the filled 5f levels of plutonium too high and the empty ones too low, so the real gap may be much wider than r²SCAN's, as it was by 1.5 to 2 eV in our tests of three dioxides.", "With spin–orbit coupling a gap in r²SCAN+rVV10 is usually too narrow, so it needn't be nearer the real one than the gap without.", "r²SCAN+rVV10 can choose the wrong magnetic order, or give one to a crystal that really has none."], "caution": "Some of these results are doubtful; see the notes after them.", "structure": {"cell": {"a": 9.733, "b": 15.155, "c": 7.235, "beta": 127.01}, "sites": [["In", "4e", 0, 0.1439, 0.25], ["Pu", "4e", 0, 0.5885, 0.25], ["Br", "8f", 0.164, 0.2798, 0.6742], ["Br", "8f", 0.2264, 0.4655, 0.2332]], "relaxed_in": "r²SCAN+rVV10", "starting_structure": "a calculated one from the Alexandria database"}, "values": {"electron_mass_mₑ": 21, "electron_masses_by_direction_mₑ": {"at 2° from c": 8.9, "along b": "over 50", "at 2° from the normal to the bc plane": "over 50"}, "electron_density_of_states_mass_mₑ": 9.4, "effective_density_of_conduction_states_at_300_K_per_cm3": 7.2e+20, "conduction_bottom_at": "Γ", "distance_to_the_next_conduction_band_of_its_spin_eV": 0.0, "distance_to_the_conduction_bottom_of_the_other_spin_eV": 1.68, "hole_mass_mₑ": "over 50", "hole_masses_by_direction_mₑ": {"at 16° from the normal to the ab plane": 31, "at 16° from a": "over 50", "along b": "over 50"}, "hole_density_of_states_mass_mₑ": 15, "effective_density_of_valence_states_at_300_K_per_cm3": 1.4e+21, "valence_top_at": "near k = (0.36, 0, 0.03)", "distance_to_the_next_valence_band_of_its_spin_eV": 0.0, "distance_to_the_valence_top_of_the_other_spin_eV": 0.39}, "ground_state": {"method": "r²SCAN+rVV10", "program": "dft", "energy_above_hull_meV_per_atom": 47, "magnetic_order": "ferromagnetic", "kind_of_order_is_decided_in_this_method": false}, "notes_on_the_results": {"notes": ["The conduction band comes within 0.02 eV of its bottom at a point near k = (0.36, 0, 0.03) too.", "Electrons, whose edge lies at Γ: 8.88 mₑ at 2° from c, 50 along b and 80 at 2° from the normal to the bc plane, with a harmonic mean of 20.7. Their band comes within 0.02 eV of that edge at a point near k = (0.36, 0, 0.03), where the gap counts as direct. Their density-of-states mass, that of one band with both spins which would hold as many carriers as all their valleys do, is 9.40 mₑ. At the edge's own wavevector, the next band of its spin lies 0.15 eV higher. Among the states within 0.1 eV of the edge, that vertical distance falls to zero. The other spin's edge lies about 1.68 eV higher.", "Holes, whose edge lies at a point near k = (0.36, 0, 0.03): 30.7 mₑ at 16° from the normal to the ab plane, 88 at 16° from a and 150 along b, with a harmonic mean of 60. Their density-of-states mass, that of one band with both spins which would hold as many carriers as all their valleys do, is 14.6 mₑ. At the edge's own wavevector, the next band of its spin lies 0.08 eV lower. Among the states within 0.1 eV of the edge, that vertical distance falls to zero. The other spin's edge lies about 0.39 eV lower.", "HSE06 puts the valence top at zone-boundary point k = (0.5, 0.5, −0.5), so the holes' masses may differ from these.", "The gap of these bands, 0.87 eV, is well under HSE06's, 2.42, so their edges may be other states than the real ones, or have other shapes.", "The remaining notes are on the crystal's structure and ground state.", "The ground state's moments on plutonium are the spins alone, without the orbital moments that spin–orbit coupling brings. The real moments on plutonium, and their order, may be quite different, or they may vanish.", "The magnetic order is undecided, since the lowest states are too close to rank with confidence.", "The gap depends on the order: in r²SCAN+rVV10 and on the same k-points, another state, with opposed spins and no net moment, has a gap that is 0.15 eV wider."], "on_the_method": {"known_error": "We have no test on magnets or on bands as narrow as its electrons' and holes', whose masses depend strongly on the functional, and whose real carriers often hop as small polarons."}}, "run_times": {"this_property": ["r²SCAN+rVV10 single point with band energies, 6 runs (12 atoms, 90 k-points, spin-polarised): from 74 s (bands at 12 k-points) to 3.4 min (bands at 320 k-points) on 16 vCPUs (Intel Xeon), summing to 13 min.", "BoltzTraP2, band interpolation and Boltzmann transport (12 atoms, 11 bands, 233 irreducible k-points): 4 s on 4 vCPUs (AMD EPYC).", "Together these used 3.5 vCPU-hours."]}}